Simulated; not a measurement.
{"material": "A free film of tetragonal (P4₂/nmc) ZrO2 with (001) faces, 6 layers of cations thick, with its lattice free, bare", "series": ["A free film of tetragonal (P4₂/nmc) ZrO2 with (001) faces, 6 layers of cations thick, bare. What changes is the strain.", "A free film of a compound in the phase tetragonal (P4₂/nmc) with (001) faces, 6 layers of cations thick, with its lattice free, bare. What changes is the compound.", "A free film of ZrO2 with faces that come from the fluorite cube's {100}, 6 layers of cations thick, with its lattice free, bare. What changes is the phase and its face.", "A free film of tetragonal (P4₂/nmc) ZrO2 with (001) faces, with its lattice free, bare. What changes is the thickness."], "method": "Plane-wave PAW DFT in VASP 6.6.1, with static nuclei and a 600 eV cutoff, on a neutral periodic film of Zr12O24 with 14 Å of vacuum and a dipole correction. It was cut from the crystal's r²SCAN+rVV10 structure (indexed on a cell of 3.595, 3.595 and 5.204 Å at 90.0°, 90.0° and 90.0°), with a face of 5.084 × 5.084 Å at 90.0°. Energies are on a 2×2 k-mesh that is shifted off Γ. Levels are on a 2×2 one with Γ, which can miss a band's edge, and so are HSE06's energies, as differences from r²SCAN+rVV10's. One-shot HSE06 is HSE06's energy and levels on r²SCAN+rVV10's orbitals, without self-consistency. There is no vibrational energy, substrate or electrode. It began as the film that was found at that lattice with the help of the learned potential PET-MAD, whose search is in its own record, and r²SCAN+rVV10 then relaxed its atoms and its face's cell, with steps from PET-MAD. Areas are those before that, and its bonds are compared with the crystal's with that strain undone. That ended out of its phase, so it also freed 1 other form from that lattice. This one ended lowest, and came from another start than the first. The energy gained by freeing the lattice counts from the lower of that start and the first. Every atom was free, with no symmetry. The other functionals' values are single points on that structure and on its crystal's. By our own marks, a film keeps its phase if at most a twentieth of its middle layers' bonds break, as few are new, and as vectors they lie within 0.3 Å of the crystal's on average, and keep 40% of the differences between their lengths. A bond that moves by over 1.2 Å counts as broken.", "known_errors": ["r²SCAN+rVV10's bare surface energies, as means over Wulff shapes, against 17 measured on oxides, nearly all by calorimetry on powders: 28% off on average (our mark is 25%), and 7 are too large in size; the changes between them are 79% off (mark 50%), and 37 of 49 go the right way. This missed our marks. The measurements disagree too: monoclinic ZrO2 has 3.45 J/m² by its heat of solution (Radha et al., 2009), and 1.93 by that of adsorbing water (Drazin and Castro, 2015).", "r²SCAN+rVV10's shifts of the outer atoms, against 18 from diffraction on TiO2, Al2O3, MgO and ZnO: 64% off on average (our mark is 40%), and 12 are too large in size; 16 of 18 have the right sign. This missed our marks.", "The crystals' ionisation energies in HSE06, one-shot or self-consistent, against 9 from photoemission on oxides and GaN: 7% off on average (our mark is 10%), and 3 are too large in size; the changes between them are 71% off (mark 50%), and 24 of 27 go the right way. This missed our marks.", "A search with twice the effort, from another seed, found a lower form, by over 0.02 J/m², in 0 of 40 bare films that keep their phase. The largest gain was 0.00 J/m², or 0% of their mean surface energy.", "The records give the forms so found, but a film with no such start may have missed as much.", "In PBEsol, Quantum ESPRESSO's energies for each area differ from VASP's by 1.1% on average, in 82 of our bare films.", "On average over the 319 of our bare ZrO2 films that had both, one-shot HSE06 differs from self-consistent HSE06 by 0.2% in the energy for each area, +0.05 eV (+0.6%) in the ionisation energy and +0.12 eV (+2.4%) in the gap."], "doubts": ["Some of these results are doubtful; see the notes after them."], "thickness_at_the_crystal's_density_nm": 1.56, "energies": {"about": "The film's energy over that of its crystal, for the area of its two faces, so it's their mean.", "excess_energy_J_per_m2": {"r²SCAN+rVV10": 1.163, "r²SCAN": 0.862, "PBEsol": 0.79, "LDA": 1.133, "one-shot HSE06": 0.663, "HSE06": 0.669, "spread_as_percent_of_the_main_value": 43}, "the_compound's_usual_phase": "monoclinic (P2₁/c)", "the_film's_energy_over_that_phase's_crystal_meV_per_cation": {"r²SCAN+rVV10": 373.7, "r²SCAN": 311.5, "PBEsol": 291.0, "LDA": 359.2, "one-shot HSE06": 275.0, "HSE06": 275.1}, "its_own_crystal's_part_of_that_meV_per_cation": {"r²SCAN+rVV10": 60.9, "r²SCAN": 79.8, "PBEsol": 78.7, "LDA": 54.7, "one-shot HSE06": 96.6, "HSE06": 95.3}}, "r²SCAN+rVV10_stress": {"principal_strains_percent": [7.99, -5.55], "energy_gained_by_freeing_the_lattice_meV_per_cation": 121.8}, "levels_eV": {"the_top's_vacuum_over_the_bottom's": {"r²SCAN+rVV10": 0.0, "r²SCAN": 0.0, "PBEsol": 0.0, "LDA": 0.0, "HSE06": 0.0}, "about_the_edges": "Against the vacuum beside each face. The film's own edges are its last filled and first empty levels, wherever in the film they lie.", "the_film's_own_edges": {"r²SCAN+rVV10": {"top": {"ionisation_energy": 8.27, "electron_affinity": 3.65}, "bottom": {"ionisation_energy": 8.27, "electron_affinity": 3.65}, "gap": 4.61}, "one-shot HSE06": {"top": {"ionisation_energy": 9.04, "electron_affinity": 3.18}, "bottom": {"ionisation_energy": 9.04, "electron_affinity": 3.18}, "gap": 5.86}, "HSE06": {"top": {"ionisation_energy": 9.03, "electron_affinity": 3.28}, "bottom": {"ionisation_energy": 9.03, "electron_affinity": 3.28}, "gap": 5.75}}}, "r²SCAN+rVV10_structure": {"about": "Coordinations are Hoppe's effective ones, with their weighted bond lengths. An anion's charge is Bader's, with its hydrogens'. A face's anions are those down to 1.2 Å under its outer layer of cations.", "space_group_within_0.05_A": "P2_1/m", "its_cut_leaves_two_like_faces": true, "the_crystal": {"coordination": 6.7, "bond_A": 2.156, "bader_charge_e": 2.69, "anions": ["8 O on 4 cations at 2.23 Å, -1.34 e"]}, "layers_of_cations_from_the_top": {"coordination": [5.1, 6.2, 6.5, 6.5, 6.2, 5.1], "bond_A": [2.076, 2.119, 2.129, 2.129, 2.119, 2.076], "bader_charge_e": [2.62, 2.65, 2.66, 2.66, 2.65, 2.62]}, "spacings_between_them_A": [2.443, 2.863, 2.426, 2.863, 2.443], "their_changes_from_the_crystal's_percent": [-6.1, 10.0, -6.7, 10.0, -6.1], "each_face's_anions_and_any_foreign_ones_inside": {"top": ["2 O on 2 cations at 1.99 Å, -1.24 e", "2 O on 4 cations at 2.23 Å, -1.38 e"], "bottom": ["2 O on 2 cations at 1.99 Å, -1.24 e", "2 O on 4 cations at 2.23 Å, -1.38 e"]}, "cell_A": [[5.146, -0.345, 0.0], [-0.344, 5.146, 0.0], [0.0, 0.0, 29.1]], "fractional_positions": {"O": "0.9150 0.5849 0.7594; 0.4150 0.0849 0.7594; 0.9148 0.0851 0.6965; 0.4148 0.5852 0.6965; 0.9120 0.5879 0.6682; 0.4120 0.0879 0.6682; 0.8530 0.1469 0.6054; 0.3530 0.6469 0.6054; 0.8144 0.6855 0.5766; 0.3143 0.1855 0.5766; 0.7529 0.2469 0.5120; 0.2529 0.7469 0.5120; 0.7467 0.7531 0.4880; 0.2467 0.2531 0.4880; 0.1853 0.8146 0.4234; 0.6853 0.3146 0.4234; 0.1466 0.3532 0.3946; 0.6466 0.8532 0.3946; 0.0875 0.9121 0.3318; 0.5876 0.4122 0.3318; 0.5847 0.9149 0.3035; 0.0848 0.4149 0.3035; 0.0845 0.9151 0.2406; 0.5845 0.4151 0.2406", "Zr": "0.6649 0.3350 0.7240; 0.1649 0.8350 0.7240; 0.6671 0.8328 0.6401; 0.1671 0.3328 0.6401; 0.4983 0.5015 0.5417; 0.9983 0.0015 0.5417; 0.5013 0.9986 0.4583; 0.0013 0.4986 0.4583; 0.3325 0.6673 0.3599; 0.8325 0.1673 0.3599; 0.3346 0.1650 0.2760; 0.8346 0.6650 0.2760"}}, "notes_on_the_results": {"doubts": ["This film has left the phase that it was cut from, so its values are those of the lowest form that was found, and its energy for each area isn't that phase's surface energy. "]}, "run_times": ["a crystal's r²SCAN+rVV10 relaxation in VASP, with steps from PET-MAD, 10 runs (12 to 24 atoms): 274 to 1,537 s each on 16 vCPUs (AMD EPYC, Intel Xeon).", "a search of the faces with the learned potential PET-MAD, 2 runs (36 atoms): 118 to 293 s each on 16 vCPUs (AMD EPYC, Intel Xeon).", "a film's r²SCAN+rVV10 relaxation in VASP, with steps from PET-MAD, 5 runs (36 atoms): 565 to 2,291 s each on 16 vCPUs (AMD EPYC, Intel Xeon).", "relaxations with the learned potential PET-MAD, 2 runs (36 atoms): 35 to 36 s each on 8 vCPUs (AMD EPYC, Intel Xeon).", "a film's single points in VASP, in r²SCAN+rVV10, r²SCAN, PBEsol and the LDA, with Bader's charges by critic2 (36 atoms): 494 s on 16 vCPUs (Intel Xeon).", "a film's one-shot HSE06 single point in VASP, after one in r²SCAN+rVV10 (36 atoms): 395 s on 16 vCPUs (AMD EPYC).", "a film's HSE06 single point in VASP, after one in r²SCAN+rVV10 (36 atoms): 1,568 s on 32 vCPUs (Intel Xeon).", "a crystal's single points in VASP, in r²SCAN+rVV10, r²SCAN, PBEsol and the LDA, with Bader's charges by critic2 (12 atoms): 151 s on 8 vCPUs (AMD EPYC).", "a crystal's one-shot HSE06 single point in VASP, after one in r²SCAN+rVV10, 3 runs (12 atoms): 97 to 197 s each on 8 vCPUs (AMD EPYC).", "a crystal's HSE06 single point in VASP, after one in r²SCAN+rVV10 (12 atoms): 714 s on 16 vCPUs (AMD EPYC).", "a crystal's single points in VASP, in r²SCAN+rVV10, r²SCAN, PBEsol and the LDA, with Bader's charges by critic2, 2 runs (12 atoms): 155 to 179 s each on 16 vCPUs (AMD EPYC).", "a crystal's HSE06 single point in VASP, after one in r²SCAN+rVV10, 2 runs (12 atoms): 952 to 1,148 s each on 32 vCPUs (AMD EPYC).", "a crystal's r²SCAN+rVV10 relaxation in VASP, with steps from PET-MAD, 2 runs (12 atoms): 330 to 446 s each on 8 vCPUs (Intel Xeon)."]}